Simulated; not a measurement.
{"material": "amorphous Y₂O₃ on monolayer WS₂", "family": "amorphous insulators on monolayer channels", "design": {"channel": "WS2", "host": "Y", "guest": null, "share": 0.5, "nitrogen": 0}, "what": "one periodic stack of partly crystallised Y₂O₃ and monolayer WS₂, with two interfaces", "formula": "W12Y44H8O70S24", "method": "A stack is periodic, with one perfect trigonal prismatic sheet of 12 formula units between the two faces of a film of the insulator. The film was melted and quenched alone by the learned potential PET-MAD, with every mass set to 25 u, and four hydrogens on each face, which extra anions balance (two H₂O in an oxide). Restraints kept it within 21 Å, the anions apart, and each hydrogen on an anion near its face. That potential, with D3's dispersion, laid the sheet on the film and set the stack's height. Then r²SCAN+rVV10 relaxed its atoms for up to about eight steps at Γ, and r²SCAN at one other k-point lined up the sheet and the film's middle by the potentials at their atoms. The insulator's edges are medians over 6 cells of the glass alone, which PET-MAD quenched and r²SCAN relaxed. They are from PBE0 with 1/ε∞ of exact exchange, in one snapshot of PET-MAD's zero-point and 300 K vibrations. The sheet is cut from the 2H crystal, as r²SCAN+rVV10 relaxes that. Its edges are the free sheet's in HSE06, each moved as spin–orbit coupling moves r²SCAN's. The code is our DFT code, but for the crystal, the spin–orbit shifts and the glass's ε∞, which are VASP's.", "check_against_measurements": {"summary": "This method failed its check, against 20 barriers for holes by photoemission on MoS₂ and WS₂ of one or more layers. A change of insulator was 1.31 eV off (root mean square), where 0.5 was allowed and predicting no change gives 1.28. The values were 1.0 eV off, and the worst, one each of TiO₂ and ZnO, 2.5 eV. Three changes of channel on silica were 0.95 eV off, against 0.57. Six conduction edges by internal photoemission were from 0.4 eV too low to 1.4 eV too high. These figures are from before hydrogen was tethered to the anions in the melt. The channel's gap, which the barrier for electrons subtracts, is unchecked, as are the density, the permittivity and the bonds.", "properties": {}}, "caveats": ["The barriers rest on the dipoles of the film's faces, which the potential and the assumed amount of hydrogen set, and the standard errors leave that out. The potential feels no long-range field, and nothing keeps a film unpolarised. So a stack's barriers are for the film's middle, between faces whose own can differ by 2 eV. An insulator that is grown on a sheet may meet it quite differently, and its screening of the sheet's gap isn't included.", "A stack has a gap if r²SCAN gives it over 0.3 eV at its one k-point. The others are averaged in, and the mean is unsound if they are the majority.", "By our own rule, a cell is partly crystallised if its cations' strongest Bragg peak is over half a perfect crystal's. Glassy ones have 0.15 to 0.4 of it, and some lie between.", "The hybrid's gaps of these glasses can miss those of real films by about 2 eV either way. Silica's is 9.9 eV against a measured 8.9 (Afanas'ev and Stesmans, 2000).", "The quick quench leaves defects in some films, such as molecules of water, or silicon with under four anions."], "caution": "Some of these results are doubtful; see the notes after them.", "against_photoemission": "In this design's mean, the barrier for holes is 1.70 eV below one group's measured value.", "this_stack": {"electron_barrier_ev": 2.863, "hole_barrier_ev": null, "r2scan_gap_at_one_k_point_ev": 1.525}, "mean_of_all_stacks": {"electron_barrier_ev": 3.091, "hole_barrier_ev": null, "percent_with_a_gap": 100.0}, "partly_crystallised": true, "strongest_bragg_peak_of_the_cations": 0.667, "closest_pair_across_without_hydrogen": {"atoms": "S–O", "angstrom": 2.81}, "hydrogens_on_no_anion": 0, "quench_ps": 14.4, "structure_from_learned_potential": {"lattice_angstrom": [[10.97, 0.0, 0.0], [-5.485, 9.5, 0.0], [0.0, 0.0, 24.976]], "sites_fractional": [["W", 0.1657, 0.6868, 0.0565], ["S", 0.831, 0.3548, 0.9941], ["S", 0.8328, 0.3535, 0.1194], ["W", 0.3315, 0.0196, 0.0568], ["S", 0.9978, 0.6858, 0.9941], ["S", 0.9991, 0.6881, 0.1191], ["W", 0.1676, 0.1872, 0.0559], ["S", 0.8316, 0.8534, 0.9938], ["S", 0.8325, 0.8571, 0.1176], ["W", 0.3322, 0.5204, 0.0565], ["S", 0.0002, 0.1881, 0.9938], ["S", 0.0005, 0.1898, 0.1161], ["W", 0.4986, 0.8536, 0.0572], ["S", 0.1662, 0.5212, 0.9935], ["S", 0.1653, 0.5202, 0.119], ["W", 0.4983, 0.3535, 0.0571], ["S", 0.1658, 0.0195, 0.9937], ["S", 0.1645, 0.0205, 0.119], ["W", 0.6648, 0.6872, 0.0569], ["S", 0.334, 0.3545, 0.9938], ["S", 0.3315, 0.3536, 0.1192], ["W", 0.8315, 0.0214, 0.0555], ["S", 0.4996, 0.6877, 0.9943], ["S", 0.4988, 0.6866, 0.1195], ["W", 0.665, 0.1867, 0.0569], ["S", 0.3322, 0.8533, 0.994], ["S", 0.3316, 0.8534, 0.1195], ["W", 0.8318, 0.5208, 0.0574], ["S", 0.4986, 0.187, 0.9946], ["S", 0.4983, 0.1869, 0.1194], ["W", 0.9992, 0.8541, 0.0562], ["S", 0.6656, 0.5205, 0.9949], ["S", 0.6642, 0.5206, 0.1197], ["W", 0.9997, 0.3562, 0.0557], ["S", 0.6641, 0.0204, 0.9941], ["S", 0.667, 0.0215, 0.1195], ["O", 0.7938, 0.5029, 0.7896], ["Y", 0.6959, 0.5438, 0.6503], ["Y", 0.058, 0.8431, 0.3444], ["O", 0.1736, 0.8176, 0.6193], ["Y", 0.4066, 0.3724, 0.4294], ["Y", 0.8786, 0.1131, 0.7472], ["O", 0.8579, 0.1988, 0.8859], ["Y", 0.0376, 0.2183, 0.6266], ["O", 0.5398, 0.9906, 0.4524], ["O", 0.166, 0.4158, 0.294], ["Y", 0.3727, 0.0525, 0.4457], ["O", 0.8013, 0.3161, 0.4319], ["O", 0.1024, 0.3023, 0.5451], ["O", 0.9856, 0.2457, 0.3963], ["O", 0.8356, 0.4421, 0.6511], ["Y", 0.1486, 0.2159, 0.2788], ["O", 0.154, 0.5267, 0.4491], ["Y", 0.8535, 0.7184, 0.783], ["O", 0.36, 0.4979, 0.7518], ["Y", 0.628, 0.5324, 0.2606], ["Y", 0.2764, 0.8383, 0.6969], ["O", 0.3181, 0.689, 0.3461], ["Y", 0.2462, 0.526, 0.5274], ["Y", 0.3458, 0.8866, 0.5602], ["O", 0.8178, 0.723, 0.2239], ["Y", 0.3803, 0.5192, 0.3231], ["O", 0.2417, 0.162, 0.4681], ["O", 0.5715, 0.4728, 0.3502], ["O", 0.8974, 0.7216, 0.5802], ["O", 0.9143, 0.0245, 0.6748], ["Y", 0.3408, 0.5336, 0.6659], ["O", 0.1724, 0.9893, 0.7155], ["O", 0.3888, 0.3635, 0.2631], ["O", 0.6174, 0.3495, 0.8714], ["O", 0.064, 0.1456, 0.793], ["O", 0.8859, 0.0635, 0.4764], ["O", 0.7619, 0.8878, 0.579], ["O", 0.3937, 0.4447, 0.5158], ["Y", 0.592, 0.6297, 0.5441], ["Y", 0.7349, 0.1069, 0.3858], ["O", 0.9991, 0.8648, 0.4331], ["O", 0.4533, 0.071, 0.6752], ["O", 0.5339, 0.279, 0.4404], ["O", 0.4112, 0.108, 0.5505], ["Y", 0.8131, 0.8915, 0.2777], ["O", 0.2673, 0.3024, 0.639], ["O", 0.3693, 0.8713, 0.7827], ["O", 0.84, 0.729, 0.6985], ["O", 0.3208, 0.6249, 0.8465], ["O", 0.6332, 0.343, 0.2591], ["O", 0.7317, 0.1279, 0.6775], ["O", 0.7091, 0.7788, 0.4829], ["Y", 0.6582, 0.8894, 0.6535], ["Y", 0.0048, 0.8916, 0.6476], ["Y", 0.4219, 0.184, 0.3047], ["O", 0.9537, 0.5012, 0.522], ["O", 0.7676, 0.5581, 0.4471], ["Y", 0.5647, 0.0771, 0.7513], ["Y", 0.017, 0.6619, 0.4567], ["O", 0.6187, 0.4309, 0.5718], ["Y", 0.2902, 0.2254, 0.5516], ["O", 0.5556, 0.9619, 0.594], ["O", 0.8691, 0.3604, 0.3176], ["Y", 0.0672, 0.1053, 0.41], ["O", 0.6646, 0.9324, 0.7557], ["Y", 0.9207, 0.44, 0.7313], ["Y", 0.696, 0.7007, 0.4013], ["Y", 0.0698, 0.4639, 0.3593], ["Y", 0.8199, 0.3519, 0.8544], ["O", 0.7714, 0.2386, 0.7793], ["Y", 0.9518, 0.2949, 0.4836], ["Y", 0.3607, 0.1996, 0.691], ["O", 0.9522, 0.089, 0.2289], ["O", 0.6378, 0.653, 0.8037], ["Y", 0.175, 0.3801, 0.8003], ["Y", 0.5, 0.8586, 0.3039], ["O", 0.0646, 0.834, 0.8277], ["Y", 0.1664, 0.7065, 0.8181], ["O", 0.0355, 0.4721, 0.8191], ["Y", 0.702, 0.3708, 0.5008], ["O", 0.2635, 0.2728, 0.3617], ["O", 0.0012, 0.0158, 0.33], ["O", 0.4284, 0.7564, 0.6929], ["O", 0.1929, 0.5582, 0.61], ["O", 0.6148, 0.863, 0.38], ["Y", 0.1952, 0.0543, 0.8018], ["Y", 0.4044, 0.7515, 0.4296], ["O", 0.2811, 0.0031, 0.3665], ["O", 0.5535, 0.6353, 0.6309], ["Y", 0.4914, 0.7277, 0.7793], ["Y", 0.9238, 0.9005, 0.5194], ["Y", 0.6381, 0.1859, 0.6147], ["Y", 0.7306, 0.2167, 0.2614], ["O", 0.0952, 0.6633, 0.7351], ["O", 0.4174, 0.1777, 0.7754], ["O", 0.6001, 0.1719, 0.3434], ["O", 0.3218, 0.3155, 0.8453], ["O", 0.5577, 0.7041, 0.2765], ["O", 0.0465, 0.3318, 0.714], ["O", 0.4564, 0.5861, 0.4118], ["Y", 0.5435, 0.4187, 0.7958], ["Y", 0.669, 0.9656, 0.5174], ["O", 0.0038, 0.6269, 0.3724], ["Y", 0.737, 0.4144, 0.3705], ["O", 0.2426, 0.8237, 0.4812], ["O", 0.551, 0.3973, 0.7064], ["O", 0.7237, 0.0298, 0.2969], ["O", 0.443, 0.7348, 0.5219], ["O", 0.8194, 0.7289, 0.3284], ["O", 0.2123, 0.0392, 0.2616], ["O", 0.0823, 0.0516, 0.5823], ["O", 0.4808, 0.0267, 0.2509], ["Y", 0.0047, 0.5929, 0.5995], ["O", 0.7576, 0.2071, 0.5406], ["H", 0.4332, 0.0021, 0.2168], ["H", 0.9525, 0.0965, 0.1906], ["H", 0.2115, 0.0195, 0.224], ["H", 0.8594, 0.7326, 0.1894], ["H", 0.3299, 0.3255, 0.8836], ["H", 0.555, 0.3007, 0.9007], ["H", 0.3444, 0.6226, 0.8834], ["H", 0.8777, 0.1416, 0.909]]}, "structure_after_r2scan": {"lattice_angstrom": [[10.97, 0.0, 0.0], [-5.485, 9.5, 0.0], [0.0, 0.0, 24.976]], "sites_fractional": [["W", 0.1461, 0.7045, 0.05], ["S", 0.813, 0.3723, 0.9871], ["S", 0.8129, 0.3707, 0.1126], ["W", 0.3123, 0.0374, 0.0502], ["S", 0.9789, 0.7044, 0.9872], ["S", 0.9794, 0.7052, 0.1126], ["W", 0.1468, 0.2048, 0.0503], ["S", 0.8124, 0.8711, 0.9865], ["S", 0.8126, 0.873, 0.1122], ["W", 0.3128, 0.5381, 0.0502], ["S", 0.9815, 0.2053, 0.987], ["S", 0.9792, 0.2057, 0.1119], ["W", 0.4794, 0.8714, 0.0505], ["S", 0.1469, 0.5388, 0.9868], ["S", 0.1459, 0.5378, 0.1128], ["W", 0.4797, 0.3715, 0.0502], ["S", 0.1463, 0.0383, 0.9871], ["S", 0.1458, 0.0376, 0.113], ["W", 0.6464, 0.7049, 0.0501], ["S", 0.3132, 0.3715, 0.9874], ["S", 0.313, 0.3716, 0.1132], ["W", 0.8127, 0.0385, 0.0491], ["S", 0.4796, 0.7052, 0.9874], ["S", 0.4797, 0.7044, 0.1132], ["W", 0.6459, 0.2041, 0.0497], ["S", 0.3129, 0.871, 0.9872], ["S", 0.3123, 0.871, 0.1133], ["W", 0.8119, 0.538, 0.0503], ["S", 0.4781, 0.2037, 0.9876], ["S", 0.4795, 0.2043, 0.1131], ["W", 0.979, 0.8719, 0.0498], ["S", 0.6458, 0.5382, 0.9872], ["S", 0.6451, 0.5378, 0.1131], ["W", 0.98, 0.372, 0.0493], ["S", 0.6445, 0.0368, 0.9871], ["S", 0.6472, 0.0388, 0.113], ["O", 0.8077, 0.5026, 0.7954], ["Y", 0.6999, 0.5294, 0.6501], ["Y", 0.073, 0.8477, 0.3479], ["O", 0.1691, 0.8132, 0.6229], ["Y", 0.4184, 0.3686, 0.4336], ["Y", 0.8843, 0.1093, 0.7482], ["O", 0.8152, 0.1752, 0.897], ["Y", 0.053, 0.2079, 0.6294], ["O", 0.5532, 0.9891, 0.4501], ["O", 0.1669, 0.4072, 0.2964], ["Y", 0.3757, 0.0429, 0.4548], ["O", 0.8091, 0.3182, 0.4338], ["O", 0.0987, 0.3218, 0.5555], ["O", 0.9804, 0.2357, 0.3953], ["O", 0.849, 0.4388, 0.6517], ["Y", 0.1502, 0.2082, 0.2838], ["O", 0.1604, 0.5074, 0.4507], ["Y", 0.8606, 0.7149, 0.785], ["O", 0.3713, 0.4951, 0.7493], ["Y", 0.6308, 0.5266, 0.2635], ["Y", 0.2818, 0.8337, 0.6986], ["O", 0.3272, 0.6848, 0.3476], ["Y", 0.2655, 0.5216, 0.5264], ["Y", 0.3475, 0.8526, 0.5652], ["O", 0.7868, 0.7179, 0.2142], ["Y", 0.3813, 0.5088, 0.3266], ["O", 0.2487, 0.1657, 0.4748], ["O", 0.5721, 0.4557, 0.3512], ["O", 0.8851, 0.7016, 0.5812], ["O", 0.9145, 0.0119, 0.6776], ["Y", 0.354, 0.5385, 0.6641], ["O", 0.1764, 0.9841, 0.7183], ["O", 0.3843, 0.3516, 0.2669], ["O", 0.6191, 0.339, 0.8728], ["O", 0.0684, 0.1425, 0.7966], ["O", 0.9077, 0.0734, 0.4827], ["O", 0.7695, 0.8851, 0.5793], ["O", 0.4175, 0.4448, 0.5209], ["Y", 0.6126, 0.6517, 0.5434], ["Y", 0.7391, 0.1048, 0.3866], ["O", 0.0139, 0.8668, 0.4373], ["O", 0.4553, 0.0632, 0.6778], ["O", 0.5365, 0.2683, 0.4488], ["O", 0.3992, 0.0707, 0.5483], ["Y", 0.8185, 0.8853, 0.2793], ["O", 0.2838, 0.3042, 0.6414], ["O", 0.3737, 0.8644, 0.7842], ["O", 0.8495, 0.7108, 0.7003], ["O", 0.3284, 0.6185, 0.8458], ["O", 0.6238, 0.3332, 0.2502], ["O", 0.7324, 0.1204, 0.6817], ["O", 0.7282, 0.7945, 0.4806], ["Y", 0.6679, 0.8888, 0.6552], ["Y", 0.0083, 0.8806, 0.6502], ["Y", 0.4271, 0.1841, 0.3103], ["O", 0.9546, 0.5008, 0.5226], ["O", 0.7658, 0.558, 0.4505], ["Y", 0.5712, 0.0708, 0.7533], ["Y", 0.0247, 0.6658, 0.4603], ["O", 0.5938, 0.3578, 0.5844], ["Y", 0.3267, 0.2237, 0.5575], ["O", 0.5633, 0.9553, 0.5954], ["O", 0.878, 0.3765, 0.3159], ["Y", 0.0773, 0.1081, 0.4138], ["O", 0.6732, 0.9299, 0.7612], ["Y", 0.9232, 0.4332, 0.7326], ["Y", 0.705, 0.7018, 0.402], ["Y", 0.0729, 0.4595, 0.3615], ["Y", 0.8246, 0.3494, 0.8555], ["O", 0.7792, 0.234, 0.7822], ["Y", 0.9601, 0.2992, 0.4862], ["Y", 0.3711, 0.1976, 0.6949], ["O", 0.9802, 0.0624, 0.2251], ["O", 0.6454, 0.6484, 0.8057], ["Y", 0.1847, 0.3787, 0.7979], ["Y", 0.5061, 0.8499, 0.3024], ["O", 0.0713, 0.8269, 0.8293], ["Y", 0.1721, 0.6982, 0.8192], ["O", 0.0422, 0.4608, 0.8232], ["Y", 0.7106, 0.37, 0.5047], ["O", 0.2676, 0.2731, 0.3668], ["O", 0.0008, 0.0069, 0.3347], ["O", 0.4422, 0.7576, 0.6946], ["O", 0.2362, 0.6069, 0.6037], ["O", 0.6287, 0.8611, 0.3764], ["Y", 0.1986, 0.0475, 0.8039], ["Y", 0.4189, 0.753, 0.4296], ["O", 0.2884, 0.0093, 0.373], ["O", 0.566, 0.6306, 0.6311], ["Y", 0.4996, 0.7231, 0.7802], ["Y", 0.9406, 0.9104, 0.5216], ["Y", 0.638, 0.179, 0.6161], ["Y", 0.7281, 0.2199, 0.2654], ["O", 0.1068, 0.6505, 0.7368], ["O", 0.4202, 0.1716, 0.7791], ["O", 0.6157, 0.1839, 0.3438], ["O", 0.3328, 0.3213, 0.8457], ["O", 0.5582, 0.6915, 0.278], ["O", 0.0536, 0.3282, 0.7147], ["O", 0.4693, 0.5843, 0.4145], ["Y", 0.5524, 0.4152, 0.798], ["Y", 0.6813, 0.9735, 0.5186], ["O", 0.014, 0.6287, 0.3771], ["Y", 0.7535, 0.4249, 0.374], ["O", 0.254, 0.8053, 0.4832], ["O", 0.5699, 0.3883, 0.7112], ["O", 0.7305, 0.0275, 0.2916], ["O", 0.4642, 0.7357, 0.5209], ["O", 0.8251, 0.7141, 0.3262], ["O", 0.213, 0.0221, 0.2698], ["O", 0.0965, 0.0522, 0.5866], ["O", 0.4785, 0.0193, 0.2563], ["Y", 0.0142, 0.5885, 0.6003], ["O", 0.7592, 0.2041, 0.5408], ["H", 0.4149, 0.9991, 0.2268], ["H", 0.9511, 0.0888, 0.193], ["H", 0.1941, 0.0065, 0.232], ["H", 0.8705, 0.7278, 0.1978], ["H", 0.3403, 0.3357, 0.8838], ["H", 0.5431, 0.2659, 0.893], ["H", 0.3537, 0.6051, 0.8813], ["H", 0.8243, 0.094, 0.8901]]}, "definitions": "The barrier for holes is the channel's valence edge less the insulator's, and that for electrons is the insulator's conduction edge less the channel's. By our own rule, the glass's valence edge passes over one filled level for every 20 anions, which in oxides usually puts it 0.2 to 0.7 eV under the highest, and with nitrogen can put it further. Its conduction edge passes over up to as many empty levels that are spread over fewer than ten atoms.", "notes_on_the_results": {"caveats": ["Half or more of this design's stacks partly crystallised, so its mean barriers aren't those of a wholly amorphous insulator."], "why_null": "The main method's barriers for holes are left null, as their mean misses the measurements on this pair by over 1 eV. So are any other method's that miss by as much, and any estimate that is made from them. Those for electrons share the same line-up and weren't compared, so they're doubtful too."}, "run_times": ["r²SCAN and HSE06 on the channel in our DFT code, 2 runs (3 to 12 atoms): 22 to 28 s each on 16 vCPUs (AMD EPYC, Intel Xeon).", "melt, quench and vibrations of the glass with PET-MAD, 6 runs (100 atoms): 794 to 1,457 s each on 4 vCPUs (AMD EPYC, Intel Xeon).", "r²SCAN relaxation of the glass in our DFT code, 6 runs (100 atoms): 71 to 793 s each on 16 vCPUs (AMD EPYC, Intel Xeon).", "levels of the glass in our DFT code, once with HSE06 and twice with dielectric-dependent PBE0, 6 runs (100 atoms): 268 to 374 s each on 16 vCPUs (AMD EPYC, Intel Xeon).", "melt and quench of the film with PET-MAD, 16 runs (122 atoms): 1,244 to 1,571 s each on 4 vCPUs (AMD EPYC).", "relaxation of the sheet on the film with PET-MAD and D3, 16 runs (158 atoms): 348 to 735 s each on 4 vCPUs (AMD EPYC).", "r²SCAN+rVV10 relaxation of the stack in our DFT code, 16 runs (158 atoms): 58 to 243 s each on 16 vCPUs (AMD EPYC, Intel Xeon)."]}